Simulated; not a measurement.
{"series": "5.44 guests per nm² at the asymmetric 31° boundary (-5 -3 4)/(-3 2 1) of CuAl2 (θ phase)", "what_changes": "the guest", "about": "These values are gathered from the members' own records, and the series may have further members that aren't given here. A pair of members is compared in the methods that have both. The methods disagree on it if two put it in opposite orders, each by more than any stated margin, and it's otherwise too close to tell if one is within that margin. Signs are counted likewise. A percentage is null where the mean size is within the margin. Agreement between methods doesn't show that they're right.", "quantities": [{"quantity": "the added specific resistance at 300 K, in fΩ m²", "methods_and_checks": ["Plane-wave DFT, of one flat boundary in a small repeat, which r²SCAN relaxed from learned potentials' proposals. Clean, it has about 1.0 fΩ m² in r²SCAN. A resistance is from the Landauer transmission, and leaves out the perfect crystals' ballistic one. We found no usable measurement of what a known amount of an impurity adds to a boundary's resistance. On elemental metals' clean boundaries this method missed its lab check, as in earlier studies, since real polycrystals resisted up to several times as much. These energies haven't been compared with measurements."], "members": [{"member": "C", "note": "The host has changed its form, which the added resistance includes. With the guests taken out again, r²SCAN relaxes it to 1.22 eV a repeat above the clean form, where it has 0.985 fΩ m² against the clean form's 0.999. Fewer than two of the independent searches ended on a form that r²SCAN puts within 0.03 J/m² of this one, so a lower one may well exist. ", "r²SCAN": 0.367, "PBEsol": 0.345, "LAK": 0.376}, {"member": "O", "note": "The host has changed its form, which the added resistance includes. With the guests taken out again, r²SCAN relaxes it to 0.82 eV a repeat above the clean form, where it has 1.08 fΩ m² against the clean form's 0.999. ", "r²SCAN": 0.473, "PBEsol": 0.434, "LAK": 0.496}], "agreement": {"margin": 0.02, "all methods": {"on_each_member's_sign": {"agree": 2, "disagree": 0}, "on_each_pair's_order": {"agree": 1, "disagree": 0}}, "PBEsol against r²SCAN": {"on_each_member's_sign": {"agree": 2, "disagree": 0}, "on_each_pair's_order": {"agree": 1, "disagree": 0}, "mean_difference": -0.0305, "mean_absolute_difference_as_percent_of_the_mean_size": 7.3, "mean_absolute_difference_in_changes_between_members_as_percent_of_their_mean_size": 16.0}, "LAK against r²SCAN": {"on_each_member's_sign": {"agree": 2, "disagree": 0}, "on_each_pair's_order": {"agree": 1, "disagree": 0}, "mean_difference": 0.016, "mean_absolute_difference_as_percent_of_the_mean_size": 3.8, "mean_absolute_difference_in_changes_between_members_as_percent_of_their_mean_size": 13.2}}}, {"quantity": "the segregation energy from the bulk, in eV for each guest, which favours the boundary if negative", "methods_and_checks": ["Plane-wave DFT, of one flat boundary in a small repeat, which r²SCAN relaxed from learned potentials' proposals. Clean, it has about 1.0 fΩ m² in r²SCAN. A resistance is from the Landauer transmission, and leaves out the perfect crystals' ballistic one. We found no usable measurement of what a known amount of an impurity adds to a boundary's resistance. On elemental metals' clean boundaries this method missed its lab check, as in earlier studies, since real polycrystals resisted up to several times as much. These energies haven't been compared with measurements."], "members": [{"member": "C", "note": "The host has changed its form, which the added resistance includes. With the guests taken out again, r²SCAN relaxes it to 1.22 eV a repeat above the clean form, where it has 0.985 fΩ m² against the clean form's 0.999. Fewer than two of the independent searches ended on a form that r²SCAN puts within 0.03 J/m² of this one, so a lower one may well exist. ", "r²SCAN": -0.68, "PBEsol": -0.63, "RPBE": -0.56}, {"member": "O", "note": "The host has changed its form, which the added resistance includes. With the guests taken out again, r²SCAN relaxes it to 0.82 eV a repeat above the clean form, where it has 1.08 fΩ m² against the clean form's 0.999. ", "r²SCAN": -0.4, "PBEsol": -0.32, "RPBE": -0.37}], "agreement": {"margin": 0.1, "all methods": {"on_each_member's_sign": {"agree": 2, "disagree": 0}, "on_each_pair's_order": {"agree": 1, "disagree": 0}}, "PBEsol against r²SCAN": {"on_each_member's_sign": {"agree": 2, "disagree": 0}, "on_each_pair's_order": {"agree": 1, "disagree": 0}, "mean_difference": 0.065, "mean_absolute_difference_as_percent_of_the_mean_size": 12.0, "mean_absolute_difference_in_changes_between_members_as_percent_of_their_mean_size": 10.7}, "RPBE against r²SCAN": {"on_each_member's_sign": {"agree": 2, "disagree": 0}, "on_each_pair's_order": {"agree": 1, "disagree": 0}, "mean_difference": 0.075, "mean_absolute_difference_as_percent_of_the_mean_size": 13.9, "mean_absolute_difference_in_changes_between_members_as_percent_of_their_mean_size": 32.1}}}]}